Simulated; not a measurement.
{"formula": "Ca2Rh4Sb3As", "space_group": "P-4m2", "property": "Bader charges", "method": {"name": "r²SCAN, with Bader's analysis of the density", "program": "our DFT code", "known_error": "In our tests on over 100 crystals, our DFT code's and VASP's mean charges of an element differed by 0.01 e in the median, and by about 0.3 e at most, in perchlorates, where our DFT code's match a calculation with all the electrons."}, "notes": ["Sites are numbered by element in the order of the structure's list, and are given only where an element's atoms differ by 0.05 e or more.", "A Bader charge is not an oxidation state: in a salt it's usually smaller, and in an alloy it also counts how the atoms share the space.", "Our own script averages the atoms' charges, and gives any maximum of the density on a bond between two like atoms of a non-metal or metalloid to those atoms.", "Electrons between the atoms, as in an electride, count as an atom's unless the density has a maximum there.", "The values leave out spin–orbit coupling."], "structure": {"cell": {"a": 4.408, "c": 10.551}, "sites": [["Ca", "2g", 0, 0.5, 0.2578], ["Rh", "1a", 0, 0, 0], ["Rh", "1b", 0.5, 0.5, 0], ["Rh", "2g", 0, 0.5, 0.6206], ["Sb", "1c", 0.5, 0.5, 0.5], ["Sb", "2g", 0, 0.5, 0.8644], ["As", "1d", 0, 0, 0.5]], "relaxed_in": "r²SCAN", "starting_structure": "a calculated one from the Alexandria database"}, "values": {"mean_charges_e": {"Ca": 1.44, "Rh": -0.72, "Sb": 0.1, "As": -0.28}, "charges_of_unlike_sites_e": {"Rh1": -0.61, "Rh2": -0.61, "Rh3": -0.84, "Sb1": 0.26, "Sb2": 0.02}, "mean_basin_volumes_Å3": {"Ca": 14.3, "Rh": 21.6, "Sb": 23.4, "As": 20.0}}, "ground_state": {"method": "r²SCAN", "program": "our DFT code", "energy_above_hull_meV_per_atom": 64, "magnetic_order": "none"}, "run_times": {"this_property": ["Our DFT code, r²SCAN single point with Bader charges (10 atoms, 432 k-points): 46 s on 4 vCPUs (AMD EPYC)."]}}